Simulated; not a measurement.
{"formula": "Tb2OSeF2", "space_group": "P6_3/m", "property": "shifts of the vibrations at Γ with pressure", "method": {"name": "harmonic modes at Γ, from force constants by perturbation theory in r²SCAN, in cells with 2% less and more volume, with the shape and atoms relaxed", "program": "Our DFT code, with our own scripts for the modes and their slopes", "known_error": "In our tests on 14 insulators without moments, half of 62 measured slopes, all under 10 cm⁻¹ per GPa, were met within 0.4, and nine in ten within 1.1."}, "notes": ["A Grüneisen parameter is −d ln ν/d ln V, and a slope is that times the frequency over the bulk modulus, both at zero pressure and 0 K.", "In our tests, two codes' Grüneisen parameters differed by up to 0.15 for lines above 170 cm⁻¹, and mostly by up to 0.4 for those from 90 to 150, and none under 90 was compared. For a line near 90 cm⁻¹ that pressure softens fast, they were −5.9 and −4.4.", "Polar modes are taken at their transverse frequencies.", "Our tests of these vibrations against measurement had no crystal with a partly filled 4f shell in the core.", "The remaining notes are on the crystal's structure and ground state.", "Tb is calculated as trivalent, with its 4f electrons held in the core, so their moment and levels are left out. Its PAW file is pslibrary's, regenerated with an added f projector that was set by agreement with VASP.", "Tb's filled 4f level can really lie above the anions' bands, and narrow the gap greatly.", "The gap in r²SCAN is usually too narrow, unless a real 4f level lies inside it."], "structure": {"cell": {"a": 13.37, "c": 3.74}, "sites": [["Tb", "6h", 0.0553, 0.2887, 0.25], ["Tb", "6h", 0.1171, 0.603, 0.25], ["O", "6h", 0.4267, 0.0144, 0.25], ["Se", "6h", 0.487, 0.2811, 0.25], ["F", "6h", 0.0664, 0.7521, 0.25], ["F", "6h", 0.2076, 0.1062, 0.25]], "relaxed_in": "r²SCAN", "starting_structure": "a calculated one from the Materials Project"}, "values": {"highest_mode_slope_cm-1_per_GPa": 4.0, "highest_mode_gruneisen_parameter": 0.72, "least_gruneisen_parameter_of_modes_from_50_cm-1": 0.5, "modes": [{"frequency_cm-1": 58, "symmetry": "Bu", "allowed_in": "neither Raman nor infrared", "gruneisen_parameter": 0.5, "slope_cm-1_per_GPa": 0.3, "kinetic_energy_and_motion": "Tb 84%"}, {"frequency_cm-1": 62, "symmetry": "E2u", "allowed_in": "neither Raman nor infrared", "gruneisen_parameter": 2.7, "slope_cm-1_per_GPa": 1.7, "kinetic_energy_and_motion": "Tb 79%"}, {"frequency_cm-1": 71, "symmetry": "E1g", "allowed_in": "Raman", "gruneisen_parameter": 1.5, "slope_cm-1_per_GPa": 1.1, "kinetic_energy_and_motion": "Tb 77%"}, {"frequency_cm-1": 72, "symmetry": "E2g", "allowed_in": "Raman", "gruneisen_parameter": 1.2, "slope_cm-1_per_GPa": 0.8, "kinetic_energy_and_motion": "Tb 70%, Se 21%"}, {"frequency_cm-1": 75, "symmetry": "E1u", "allowed_in": "infrared", "gruneisen_parameter": 1.3, "slope_cm-1_per_GPa": 1.0, "kinetic_energy_and_motion": "Tb 82%"}, {"frequency_cm-1": 75, "symmetry": "Ag", "allowed_in": "Raman", "gruneisen_parameter": 1.4, "slope_cm-1_per_GPa": 1.1, "kinetic_energy_and_motion": "Tb 88%"}, {"frequency_cm-1": 89, "symmetry": "Au", "allowed_in": "infrared", "gruneisen_parameter": 1.0, "slope_cm-1_per_GPa": 0.9, "kinetic_energy_and_motion": "Tb 87%"}, {"frequency_cm-1": 90, "symmetry": "Bu", "allowed_in": "neither Raman nor infrared", "gruneisen_parameter": 1.8, "slope_cm-1_per_GPa": 1.6, "kinetic_energy_and_motion": "Tb 94%"}, {"frequency_cm-1": 101, "symmetry": "Bg", "allowed_in": "neither Raman nor infrared", "gruneisen_parameter": 0.9, "slope_cm-1_per_GPa": 0.9, "kinetic_energy_and_motion": "Tb 64%, Se 35%"}, {"frequency_cm-1": 104, "symmetry": "E2u", "allowed_in": "neither Raman nor infrared", "gruneisen_parameter": 1.6, "slope_cm-1_per_GPa": 1.6, "kinetic_energy_and_motion": "Tb 95%"}, {"frequency_cm-1": 104, "symmetry": "Bg", "allowed_in": "neither Raman nor infrared", "gruneisen_parameter": 1.7, "slope_cm-1_per_GPa": 1.8, "kinetic_energy_and_motion": "Tb 92%"}, {"frequency_cm-1": 108, "symmetry": "E2g", "allowed_in": "Raman", "gruneisen_parameter": 1.1, "slope_cm-1_per_GPa": 1.2, "kinetic_energy_and_motion": "Tb 80%, Se 16%"}, {"frequency_cm-1": 108, "symmetry": "Ag", "allowed_in": "Raman", "gruneisen_parameter": 1.9, "slope_cm-1_per_GPa": 2.1, "kinetic_energy_and_motion": "Tb 68%, F 16%, Se 16%"}, {"frequency_cm-1": 110, "symmetry": "E1g", "allowed_in": "Raman", "gruneisen_parameter": 1.5, "slope_cm-1_per_GPa": 1.7, "kinetic_energy_and_motion": "Tb 71%, Se 28%"}, {"frequency_cm-1": 118, "symmetry": "Ag", "allowed_in": "Raman", "gruneisen_parameter": 1.0, "slope_cm-1_per_GPa": 1.2, "kinetic_energy_and_motion": "Tb 81%, Se 17%"}, {"frequency_cm-1": 119, "symmetry": "E1u", "allowed_in": "infrared", "gruneisen_parameter": 1.8, "slope_cm-1_per_GPa": 2.1, "kinetic_energy_and_motion": "Tb 71%, Se 24%"}, {"frequency_cm-1": 122, "symmetry": "E2u", "allowed_in": "neither Raman nor infrared", "gruneisen_parameter": 3.0, "slope_cm-1_per_GPa": 3.7, "kinetic_energy_and_motion": "Se 82%, Tb 17%"}, {"frequency_cm-1": 125, "symmetry": "Bu", "allowed_in": "neither Raman nor infrared", "gruneisen_parameter": 2.1, "slope_cm-1_per_GPa": 2.6, "kinetic_energy_and_motion": "Tb 69%, Se 27%"}, {"frequency_cm-1": 128, "symmetry": "E1g", "allowed_in": "Raman", "gruneisen_parameter": 2.6, "slope_cm-1_per_GPa": 3.4, "kinetic_energy_and_motion": "Se 60%, Tb 40%"}, {"frequency_cm-1": 132, "symmetry": "E2g", "allowed_in": "Raman", "gruneisen_parameter": 1.6, "slope_cm-1_per_GPa": 2.1, "kinetic_energy_and_motion": "Se 60%, Tb 39%"}, {"frequency_cm-1": 133, "symmetry": "Au", "allowed_in": "infrared", "gruneisen_parameter": 3.1, "slope_cm-1_per_GPa": 4.2, "kinetic_energy_and_motion": "Se 76%, Tb 24%"}, {"frequency_cm-1": 136, "symmetry": "Bg", "allowed_in": "neither Raman nor infrared", "gruneisen_parameter": 2.8, "slope_cm-1_per_GPa": 3.9, "kinetic_energy_and_motion": "Se 59%, Tb 41%"}, {"frequency_cm-1": 137, "symmetry": "E1u", "allowed_in": "infrared", "gruneisen_parameter": 1.6, "slope_cm-1_per_GPa": 2.2, "kinetic_energy_and_motion": "Se 60%, Tb 33%"}, {"frequency_cm-1": 148, "symmetry": "E2g", "allowed_in": "Raman", "gruneisen_parameter": 1.6, "slope_cm-1_per_GPa": 2.4, "kinetic_energy_and_motion": "Tb 55%, Se 40%"}, {"frequency_cm-1": 160, "symmetry": "Bu", "allowed_in": "neither Raman nor infrared", "gruneisen_parameter": 1.7, "slope_cm-1_per_GPa": 2.8, "kinetic_energy_and_motion": "Se 80%"}, {"frequency_cm-1": 161, "symmetry": "E1u", "allowed_in": "infrared", "gruneisen_parameter": 1.8, "slope_cm-1_per_GPa": 2.9, "kinetic_energy_and_motion": "Tb 48%, Se 41%"}, {"frequency_cm-1": 161, "symmetry": "Ag", "allowed_in": "Raman", "gruneisen_parameter": 1.7, "slope_cm-1_per_GPa": 2.7, "kinetic_energy_and_motion": "Se 80%, Tb 16%"}, {"frequency_cm-1": 164, "symmetry": "E1u", "allowed_in": "infrared", "gruneisen_parameter": 1.8, "slope_cm-1_per_GPa": 2.9, "kinetic_energy_and_motion": "Tb 57%, Se 37%"}, {"frequency_cm-1": 167, "symmetry": "Ag", "allowed_in": "Raman", "gruneisen_parameter": 1.8, "slope_cm-1_per_GPa": 3.0, "kinetic_energy_and_motion": "Se 72%, Tb 22%"}, {"frequency_cm-1": 171, "symmetry": "Bu", "allowed_in": "neither Raman nor infrared", "gruneisen_parameter": 1.46, "slope_cm-1_per_GPa": 2.5, "kinetic_energy_and_motion": "Se 74%, Tb 24%"}, {"frequency_cm-1": 179, "symmetry": "E2g", "allowed_in": "Raman", "gruneisen_parameter": 1.91, "slope_cm-1_per_GPa": 3.5, "kinetic_energy_and_motion": "Tb 67%, Se 24%"}, {"frequency_cm-1": 180, "symmetry": "Ag", "allowed_in": "Raman", "gruneisen_parameter": 0.84, "slope_cm-1_per_GPa": 1.5, "kinetic_energy_and_motion": "Tb 94%"}, {"frequency_cm-1": 181, "symmetry": "Bu", "allowed_in": "neither Raman nor infrared", "gruneisen_parameter": 2.26, "slope_cm-1_per_GPa": 4.2, "kinetic_energy_and_motion": "Tb 87%"}, {"frequency_cm-1": 192, "symmetry": "E2g", "allowed_in": "Raman", "gruneisen_parameter": 1.58, "slope_cm-1_per_GPa": 3.1, "kinetic_energy_and_motion": "Tb 59%, Se 22%, F 18%"}, {"frequency_cm-1": 205, "symmetry": "Bu", "allowed_in": "neither Raman nor infrared", "gruneisen_parameter": 1.03, "slope_cm-1_per_GPa": 2.1, "kinetic_energy_and_motion": "F 92%"}, {"frequency_cm-1": 223, "symmetry": "E2g", "allowed_in": "Raman", "gruneisen_parameter": 0.93, "slope_cm-1_per_GPa": 2.1, "kinetic_energy_and_motion": "F 84%"}, {"frequency_cm-1": 230, "symmetry": "Au", "allowed_in": "infrared", "gruneisen_parameter": 2.2, "slope_cm-1_per_GPa": 5.1, "kinetic_energy_and_motion": "F 86%; stretches Tb–F"}, {"frequency_cm-1": 234, "symmetry": "E1g", "allowed_in": "Raman", "gruneisen_parameter": 2.2, "slope_cm-1_per_GPa": 5.2, "kinetic_energy_and_motion": "F 89%; stretches Tb–F"}, {"frequency_cm-1": 239, "symmetry": "E2u", "allowed_in": "neither Raman nor infrared", "gruneisen_parameter": 2.17, "slope_cm-1_per_GPa": 5.3, "kinetic_energy_and_motion": "F 94%; stretches Tb–F"}, {"frequency_cm-1": 243, "symmetry": "Bu", "allowed_in": "neither Raman nor infrared", "gruneisen_parameter": 2.55, "slope_cm-1_per_GPa": 6.3, "kinetic_energy_and_motion": "F 82%; stretches Tb–F"}, {"frequency_cm-1": 244, "symmetry": "Bg", "allowed_in": "neither Raman nor infrared", "gruneisen_parameter": 2.15, "slope_cm-1_per_GPa": 5.3, "kinetic_energy_and_motion": "F 98%; stretches Tb–F"}, {"frequency_cm-1": 244, "symmetry": "Ag", "allowed_in": "Raman", "gruneisen_parameter": 3.26, "slope_cm-1_per_GPa": 8.1, "kinetic_energy_and_motion": "F 89%; stretches Tb–F"}, {"frequency_cm-1": 247, "symmetry": "E1u", "allowed_in": "infrared", "gruneisen_parameter": 2.61, "slope_cm-1_per_GPa": 6.5, "kinetic_energy_and_motion": "F 81%; stretches Tb–F"}, {"frequency_cm-1": 264, "symmetry": "E1u", "allowed_in": "infrared", "gruneisen_parameter": 1.28, "slope_cm-1_per_GPa": 3.4, "kinetic_energy_and_motion": "F 85%; stretches Tb–F"}, {"frequency_cm-1": 272, "symmetry": "E2g", "allowed_in": "Raman", "gruneisen_parameter": 1.7, "slope_cm-1_per_GPa": 4.7, "kinetic_energy_and_motion": "F 79%; stretches Tb–F"}, {"frequency_cm-1": 307, "symmetry": "Ag", "allowed_in": "Raman", "gruneisen_parameter": 0.99, "slope_cm-1_per_GPa": 3.1, "kinetic_energy_and_motion": "F 88%"}, {"frequency_cm-1": 308, "symmetry": "Bu", "allowed_in": "neither Raman nor infrared", "gruneisen_parameter": 1.58, "slope_cm-1_per_GPa": 4.9, "kinetic_energy_and_motion": "F 79%; stretches Tb–F"}, {"frequency_cm-1": 318, "symmetry": "E1u", "allowed_in": "infrared", "gruneisen_parameter": 1.77, "slope_cm-1_per_GPa": 5.7, "kinetic_energy_and_motion": "F 92%; stretches Tb–F"}, {"frequency_cm-1": 329, "symmetry": "Ag", "allowed_in": "Raman", "gruneisen_parameter": 1.82, "slope_cm-1_per_GPa": 6.0, "kinetic_energy_and_motion": "F 98%; stretches Tb–F"}, {"frequency_cm-1": 335, "symmetry": "E2g", "allowed_in": "Raman", "gruneisen_parameter": 1.8, "slope_cm-1_per_GPa": 6.1, "kinetic_energy_and_motion": "F 87%; stretches Tb–F"}, {"frequency_cm-1": 338, "symmetry": "Au", "allowed_in": "infrared", "gruneisen_parameter": 0.94, "slope_cm-1_per_GPa": 3.2, "kinetic_energy_and_motion": "F 77%, O 20%; stretches Tb–F"}, {"frequency_cm-1": 344, "symmetry": "E2u", "allowed_in": "neither Raman nor infrared", "gruneisen_parameter": 1.04, "slope_cm-1_per_GPa": 3.6, "kinetic_energy_and_motion": "F 81%, O 16%; stretches Tb–F"}, {"frequency_cm-1": 348, "symmetry": "E1g", "allowed_in": "Raman", "gruneisen_parameter": 0.95, "slope_cm-1_per_GPa": 3.3, "kinetic_energy_and_motion": "F 91%; stretches Tb–F"}, {"frequency_cm-1": 352, "symmetry": "Bg", "allowed_in": "neither Raman nor infrared", "gruneisen_parameter": 1.05, "slope_cm-1_per_GPa": 3.7, "kinetic_energy_and_motion": "F 93%; stretches Tb–F"}, {"frequency_cm-1": 353, "symmetry": "Ag", "allowed_in": "Raman", "gruneisen_parameter": 1.18, "slope_cm-1_per_GPa": 4.2, "kinetic_energy_and_motion": "F 83%; stretches Tb–F"}, {"frequency_cm-1": 369, "symmetry": "E1u", "allowed_in": "infrared", "gruneisen_parameter": 1.35, "slope_cm-1_per_GPa": 5.1, "kinetic_energy_and_motion": "F 92%; stretches Tb–F"}, {"frequency_cm-1": 387, "symmetry": "E2g", "allowed_in": "Raman", "gruneisen_parameter": 1.35, "slope_cm-1_per_GPa": 5.3, "kinetic_energy_and_motion": "F 78%, O 21%; stretches Tb–F"}, {"frequency_cm-1": 397, "symmetry": "Bu", "allowed_in": "neither Raman nor infrared", "gruneisen_parameter": 1.42, "slope_cm-1_per_GPa": 5.7, "kinetic_energy_and_motion": "F 92%; stretches Tb–F"}, {"frequency_cm-1": 414, "symmetry": "E2u", "allowed_in": "neither Raman nor infrared", "gruneisen_parameter": 0.82, "slope_cm-1_per_GPa": 3.4, "kinetic_energy_and_motion": "O 77%, F 20%; stretches Tb–O"}, {"frequency_cm-1": 416, "symmetry": "Au", "allowed_in": "infrared", "gruneisen_parameter": 0.82, "slope_cm-1_per_GPa": 3.5, "kinetic_energy_and_motion": "O 75%, F 23%; stretches Tb–O"}, {"frequency_cm-1": 418, "symmetry": "Ag", "allowed_in": "Raman", "gruneisen_parameter": 0.95, "slope_cm-1_per_GPa": 4.0, "kinetic_energy_and_motion": "O 88%; stretches Tb–O"}, {"frequency_cm-1": 427, "symmetry": "E2g", "allowed_in": "Raman", "gruneisen_parameter": 0.94, "slope_cm-1_per_GPa": 4.1, "kinetic_energy_and_motion": "O 76%, F 21%; stretches Tb–O"}, {"frequency_cm-1": 449, "symmetry": "E1u", "allowed_in": "infrared", "gruneisen_parameter": 0.94, "slope_cm-1_per_GPa": 4.3, "kinetic_energy_and_motion": "O 85%; stretches Tb–O"}, {"frequency_cm-1": 450, "symmetry": "Bu", "allowed_in": "neither Raman nor infrared", "gruneisen_parameter": 1.15, "slope_cm-1_per_GPa": 5.3, "kinetic_energy_and_motion": "O 77%, F 20%; stretches Tb–O"}, {"frequency_cm-1": 451, "symmetry": "E1g", "allowed_in": "Raman", "gruneisen_parameter": 0.69, "slope_cm-1_per_GPa": 3.2, "kinetic_energy_and_motion": "O 91%; stretches Tb–O"}, {"frequency_cm-1": 453, "symmetry": "Bg", "allowed_in": "neither Raman nor infrared", "gruneisen_parameter": 0.7, "slope_cm-1_per_GPa": 3.2, "kinetic_energy_and_motion": "O 92%; stretches Tb–O"}, {"frequency_cm-1": 489, "symmetry": "E1u", "allowed_in": "infrared", "gruneisen_parameter": 0.85, "slope_cm-1_per_GPa": 4.2, "kinetic_energy_and_motion": "O 87%; stretches Tb–O"}, {"frequency_cm-1": 502, "symmetry": "E2g", "allowed_in": "Raman", "gruneisen_parameter": 0.98, "slope_cm-1_per_GPa": 5.0, "kinetic_energy_and_motion": "O 94%; stretches Tb–O"}, {"frequency_cm-1": 507, "symmetry": "Ag", "allowed_in": "Raman", "gruneisen_parameter": 0.97, "slope_cm-1_per_GPa": 5.0, "kinetic_energy_and_motion": "O 96%; stretches Tb–O"}, {"frequency_cm-1": 546, "symmetry": "Bu", "allowed_in": "neither Raman nor infrared", "gruneisen_parameter": 0.72, "slope_cm-1_per_GPa": 4.0, "kinetic_energy_and_motion": "O 85%; stretches Tb–O"}], "bulk_modulus_GPa": 99, "percent_change_of_axes_for_1_percent_of_volume": {"a": 0.38, "c": 0.23}}, "ground_state": {"method": "r²SCAN", "program": "our DFT code", "energy_above_hull_meV_per_atom": 0, "magnetic_order_without_4f_moments": "none"}, "notes_on_the_results": {"notes": ["A separate calculation of its harmonic spectrum, by frozen waves, found no imaginary mode at its own wavevectors."]}, "run_times": {"this_property": ["Our DFT code, r²SCAN relaxation in a fixed cell, 5 runs (36 atoms, 90 k-points): from 66 s (3 steps) to 1.9 min (5 steps) on 16 vCPUs (Intel Xeon), summing to 7.3 min.", "Our DFT code, r²SCAN DFPT Γ-point phonons with their ground state, 3 runs (36 atoms, 24 k-points): 48 to 52 min each on 16 vCPUs (Intel Xeon), summing to 2.5 h.", "Together these used 42 vCPU-hours."]}}